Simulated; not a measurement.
{"formula": "LaPd4In2", "space_group": "I4/mmm", "property": "surface energy and work function", "of": {"face": "(1 1 0)", "terminations": ["Pd, with 2 In at 0.47 Å beneath it as cut", "LaPd2, with Pd at 1.95 Å beneath it as cut"]}, "method": {"name": "r²SCAN on a slab", "program": "dft", "known_error": "In our r²SCAN tests, work functions were 0.2 eV too low on average and up to 0.7 (37 faces of 16 crystals), and five elements' mean surface energies within 21% of measurement; compounds' are untested."}, "notes": ["The surface stress is rough: in our test on one face of a metal, it went from 0.8 to 1.9 N/m with the mesh and the thickness.", "The slab's two sides differ, so its energy and stress are their means, and any pair of numbers is in the order of the terminations.", "The slab is bare and stoichiometric. A learned potential (PET-OMat) chose its cut and starting positions, from which r²SCAN relaxed it, with its middle held. A reconstruction may have been missed, and no other thickness was tried."], "structure": {"cell": {"a": 6.85, "c": 5.748}, "sites": [["La", "2a", 0, 0, 0], ["Pd", "8h", 0.2987, 0.2987, 0], ["In", "4d", 0, 0.5, 0.25]], "relaxed_in": "r²SCAN", "starting_structure": "a calculated one from the Alexandria database", "slab": {"atoms": 21, "thickness_A": 14.5, "surface_cell": {"a": 5.63, "b": 5.63, "gamma": 118.6}}}, "values": {"mean_surface_energy_J_per_m2": 1.11, "work_function_eV": [4.5, 3.49], "mean_tensile_surface_stress_averaged_over_directions_N_per_m": 1.7, "outer_atoms_move_out_from_slab_middle_A": [{"Pd": -0.13}, {"La": -0.07, "Pd": -0.05}]}, "ground_state": {"method": "r²SCAN", "program": "dft", "energy_above_hull_meV_per_atom": 0, "magnetic_order": "none"}, "notes_on_the_results": {"notes": ["The cut breaks 14.4 Pd–In (2.86 Å), 10.8 La–Pd (2.89 to 3.47 Å) and 7.2 Pd–Pd (2.76 Å) bonds per nm², for the two new faces together."]}, "run_times": {"this_property": ["The learned potential PET-OMat, first guess at the structure, which DFT may not use (7 atoms): 8 s on 4 vCPUs (AMD EPYC).", "The learned potential PET-OMat, screening and relaxations of candidate slabs, 4 runs (at most 112 atoms): from 29 s (1 face) to 3.0 min (12 faces) on 16 vCPUs, summing to 5.3 min.", "r²SCAN relaxation in a fixed cell, 5 runs (cell with vacuum, 4 steps): from 24 s (28 atoms, 36 k-points) to 1.8 min (28 atoms, 49 k-points) on 16 vCPUs, summing to 5.7 min.", "r²SCAN single point, 7 runs: from 19 s (21 atoms, 100 k-points, cell with vacuum) to 83 s (56 atoms, 32 k-points, cell with vacuum) on 16 vCPUs (AMD EPYC), summing to 5.0 min.", "r²SCAN single point, 3 runs (7 atoms): from 68 s (1,400 k-points) to 73 s (1,472 k-points) on 4 vCPUs (Intel Xeon), summing to 3.6 min.", "Together these used 4.5 vCPU-hours.", "These runs were for 5 cuts of its faces together."]}}